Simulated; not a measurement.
{"formula": "Sr2Mg2Zn3", "space_group": "C2/m", "property": "Bader charges", "method": {"name": "r²SCAN, with Bader's analysis of the density", "program": "our DFT code", "known_error": "In our tests on over 100 crystals, our DFT code's and VASP's mean charges of an element differed by 0.01 e in the median, and by about 0.3 e at most, in perchlorates, where our DFT code's match a calculation with all the electrons."}, "notes": ["A Bader charge is not an oxidation state: in a salt it's usually smaller, and in an alloy it also counts how the atoms share the space.", "Our own script averages the atoms' charges, and gives any maximum of the density on a bond between two like atoms of a non-metal or metalloid to those atoms.", "Electrons between the atoms, as in an electride, count as an atom's unless the density has a maximum there."], "structure": {"cell": {"a": 9.348, "b": 5.266, "c": 8.424, "beta": 121.47}, "sites": [["Sr", "4i", 0.2562, 0, 0.8396], ["Mg", "4i", 0.1791, 0, 0.377], ["Zn", "2a", 0, 0, 0], ["Zn", "4i", 0.4883, 0, 0.3383]], "relaxed_in": "r²SCAN", "starting_structure": "a calculated one from the Alexandria database"}, "values": {"mean_charges_e": {"Sr": 1.25, "Mg": 1.13, "Zn": -1.59}, "mean_basin_volumes_Å3": {"Sr": 21.5, "Mg": 12.0, "Zn": 36.6}}, "ground_state": {"method": "r²SCAN", "program": "our DFT code", "energy_above_hull_meV_per_atom": 86, "magnetic_order": "none"}, "run_times": {"this_property": ["Our DFT code, r²SCAN single point with Bader charges (7 atoms, 540 k-points): 6 s on 16 vCPUs (AMD EPYC)."]}}